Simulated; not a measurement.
{"formula": "Cs2Na3InO4", "space_group": "P2_1/c", "property": "effective masses", "method": {"name": "r²SCAN without spin–orbit coupling or phonons, as the bare bands' conductivity masses, averaged over each edge's carriers at 300 K", "program": "The DFT code and BoltzTraP2 26.3.1", "known_error": "We have no test on bands as narrow as its holes', whose masses depend strongly on the functional, and whose real carriers often hop as small polarons, while in our tests the electrons' masses of 12 semiconductors were 8% off HSE06's."}, "notes": ["A carrier's mass is the harmonic mean over directions.", "The distance to the next band is the least at one k-point, among the states within 0.1 eV of the edge.", "Values are capped at 50 mₑ. A heavier mass is only rough, and the interpolation's noise can make it far too light.", "The remaining notes are on the crystal's structure and ground state.", "The gap in r²SCAN is typically 20 to 30% too narrow, by our tests."], "structure": {"cell": {"a": 6.347, "b": 10.177, "c": 12.49, "beta": 111.71}, "sites": [["Cs", "4e", 0.2171, 0.2285, 0.1085], ["Cs", "4e", 0.2226, 0.0025, 0.8642], ["Na", "4e", 0.111, 0.7451, 0.2006], ["Na", "4e", 0.1369, 0.0105, 0.4314], ["Na", "4e", 0.409, 0.5283, 0.7944], ["In", "4e", 0.3982, 0.7158, 0.0641], ["O", "4e", 0.2383, 0.5653, 0.1223], ["O", "4e", 0.2586, 0.1798, 0.3502], ["O", "4e", 0.2791, 0.6896, 0.8865], ["O", "4e", 0.287, 0.6075, 0.6085]], "relaxed_in": "r²SCAN", "starting_structure": "a calculated one from the Materials Project"}, "values": {"electron_mass_mₑ": 0.38, "electron_masses_by_direction_mₑ": {"at 29° from [101]": 0.35, "along b": 0.38, "at 9° from [10−1]": 0.4}, "electron_density_of_states_mass_mₑ": 0.37, "effective_density_of_conduction_states_at_300_K_per_cm3": 5.6e+18, "conduction_bottom_at": "Γ", "distance_to_the_next_conduction_band_eV": 1.16, "hole_mass_mₑ": 4.9, "hole_masses_by_direction_mₑ": {"at 2° from c": 1.9, "at 2° from the normal to the bc plane": 16, "along b": "over 50"}, "hole_density_of_states_mass_mₑ": 12, "effective_density_of_valence_states_at_300_K_per_cm3": 9.9e+20, "valence_top_at": "Γ", "distance_to_the_next_valence_band_eV": 0.0}, "ground_state": {"method": "r²SCAN", "program": "dft", "energy_above_hull_meV_per_atom": 0, "magnetic_order": "none"}, "notes_on_the_results": {"notes": ["Holes, whose edge lies at Γ: 1.89 mₑ at 2° from c, 15.6 at 2° from the normal to the bc plane and 51 along b, with a harmonic mean of 4.89. Their density-of-states mass, with all bands and valleys, is 11.6 mₑ. At the edge's own wavevector, the next band lies 0.01 eV lower. Among the states within 0.1 eV of the edge, that vertical distance falls to zero."]}, "run_times": {"this_property": ["r²SCAN single point with band energies, 7 runs (40 atoms, 16 k-points): from 11 s (bands at 1 k-point) to 2.0 min (bands at 189 k-points) on 16 vCPUs (AMD EPYC), summing to 7.4 min.", "BoltzTraP2, band interpolation and Boltzmann transport (40 atoms, 23 bands, 492 irreducible k-points): 18 s on 4 vCPUs (AMD EPYC).", "Together these used 2.0 vCPU-hours."]}}